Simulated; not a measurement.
{"material": "amorphous Fe₆₂B₃₁C₇", "nominal_atomic_percent": {"B": 31.0, "C": 7.0, "Fe": 62.0}, "how_its_cells_were_made": "The learned potential PET-OMat-S 1.0 cooled 4 melts of about 100 atoms (starting temperature 2300 to 2400 K) at 62 to 67 K/ps, with its pressure corrected to DFT's, to 45% of their starting temperature, and then to 300 K in a few ps. VASP, in r²SCAN at one k-point, with collinear spin from a ferromagnetic start, then relaxed each glass's atoms and volume at 0 K. So fast a quench leaves more disorder than a real glass has, and the composition may really crystallise or unmix.", "cell": "Number 1 of 4. One cell's values scatter about the glass's.", "atoms_in_the_cell": {"B": 30, "C": 7, "Fe": 60}, "structure": {"method": "A learned potential's quench, relaxed in r²SCAN by VASP.", "cubic_cell_side_angstrom": 9.649, "positions_angstrom": {"B": [[2.75, 3.63, 9.47], [4.53, 1.61, 5.5], [4.14, 2.39, 9.27], [8.04, 9.36, 7.21], [5.24, 8.65, 9.17], [8.06, 0.88, 8.59], [2.32, 5.91, 6.87], [9.11, 7.99, 7.61], [0.08, 5.64, 2.55], [9.55, 8.1, 9.45], [6.94, 6.28, 9.11], [4.23, 3.91, 8.46], [5.78, 5.55, 2.28], [7.51, 2.76, 1.08], [3.18, 0.48, 2.38], [0.98, 5.43, 7.8], [7.37, 0.96, 0.55], [3.6, 6.91, 7.24], [1.03, 2.68, 1.43], [9.43, 2.2, 8.19], [8.08, 5.58, 5.96], [6.32, 5.9, 5.96], [5.36, 5.21, 8.92], [0.99, 3.56, 5.42], [1.97, 9.51, 6.85], [5.87, 1.09, 2.9], [2.36, 9.6, 8.58], [5.12, 3.35, 5.08], [4.07, 8.65, 1.89], [3.25, 4.21, 2.92]], "C": [[1.5, 2.1, 4.69], [3.71, 6.89, 4.14], [9.04, 0.28, 3.64], [7.34, 7.85, 2.7], [9.49, 5.34, 1.01], [1.0, 7.63, 4.65], [7.94, 3.19, 3.79]], "Fe": [[7.16, 6.2, 3.99], [1.47, 9.46, 0.83], [0.27, 0.12, 8.2], [5.9, 0.88, 8.62], [2.17, 3.82, 7.39], [1.84, 4.7, 1.41], [3.01, 5.63, 8.95], [3.09, 3.25, 5.3], [2.97, 2.34, 1.52], [1.81, 5.9, 3.84], [6.44, 1.77, 4.72], [4.73, 5.14, 4.06], [7.49, 2.88, 8.72], [4.23, 2.3, 3.42], [8.97, 3.71, 2.11], [8.04, 6.79, 1.27], [3.49, 6.35, 2.12], [4.45, 4.28, 1.08], [9.16, 2.04, 4.6], [9.19, 7.45, 3.52], [0.1, 9.15, 5.56], [0.29, 6.5, 6.09], [7.26, 9.13, 4.15], [2.68, 0.64, 5.08], [3.95, 8.89, 7.42], [4.5, 5.0, 6.67], [4.66, 9.55, 4.03], [7.4, 8.41, 9.03], [1.15, 7.04, 1.15], [6.2, 9.19, 1.55], [5.5, 2.75, 7.07], [3.49, 1.52, 7.37], [5.36, 6.83, 0.64], [1.53, 7.64, 7.99], [6.0, 9.61, 6.37], [1.45, 3.46, 3.36], [6.31, 3.58, 2.89], [3.88, 0.45, 0.28], [7.81, 1.48, 2.63], [7.05, 3.95, 5.38], [5.58, 7.09, 7.8], [5.62, 2.05, 1.13], [9.25, 1.69, 0.54], [1.06, 1.02, 2.95], [8.82, 9.12, 1.69], [7.59, 7.58, 6.27], [1.76, 1.9, 9.06], [1.03, 1.78, 6.58], [8.98, 6.2, 8.71], [8.0, 1.68, 6.64], [9.19, 3.97, 6.88], [2.22, 8.37, 3.15], [6.97, 4.9, 7.67], [3.29, 7.83, 9.63], [9.2, 4.71, 4.42], [2.62, 7.73, 5.56], [6.89, 4.69, 0.72], [5.09, 7.43, 5.43], [5.41, 7.47, 3.04], [0.4, 4.03, 9.28]]}}, "density": {"method": "The volume that VASP's r²SCAN gave after the learned potential's quench.", "known_error": "Against 31 measured amorphous metals it was 3% high on average, and its root-mean-square error in a change was 9%.", "g_per_cm3": 6.95}}